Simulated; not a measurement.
{"formula": "Rb2SrPa2O7", "space_group": "I4/mmm", "property": "Bader charges", "method": {"name": "r²SCAN, with Bader's analysis of the density", "program": "our DFT code", "known_error": "In our tests on over 100 crystals, our DFT code's and VASP's mean charges of an element differed by 0.01 e in the median, and by about 0.3 e at most, in perchlorates, where our DFT code's match a calculation with all the electrons."}, "notes": ["Sites are numbered by element in the order of the structure's list, and are given only where an element's atoms differ by 0.05 e or more.", "A Bader charge is not an oxidation state: in a salt it's usually smaller, and in an alloy it also counts how the atoms share the space.", "Our own script averages the atoms' charges, and gives any maximum of the density on a bond between two like atoms of a non-metal or metalloid to those atoms.", "The values leave out spin–orbit coupling.", "The remaining notes are on the crystal's structure and ground state.", "Few compounds of Pa have been made, so a missing competing phase is likelier than usual.", "Where empty 5f levels set the gap, that in r²SCAN can be far narrower than a hybrid functional's, and we haven't tested it against measurement.", "With spin–orbit coupling a gap in r²SCAN is usually too narrow, so it needn't be nearer the real one than the gap without."], "values": {"mean_charges_e": {"Rb": 0.85, "Sr": 1.67, "Pa": 2.92, "O": -1.31}, "charges_of_unlike_sites_e": {"O1": -1.28, "O2": -1.29, "O3": -1.33}, "mean_basin_volumes_Å3": {"Rb": 27.1, "Sr": 17.9, "Pa": 15.7, "O": 16.6}}, "structure": {"cell": {"a": 4.384, "c": 22.938}, "sites": [["Rb", "4e", 0, 0, 0.1941], ["Sr", "2a", 0, 0, 0], ["Pa", "4e", 0, 0, 0.4052], ["O", "2b", 0, 0, 0.5], ["O", "4e", 0, 0, 0.3168], ["O", "8g", 0, 0.5, 0.0813]], "relaxed_in": "r²SCAN", "starting_structure": "a calculated one from the Alexandria database"}, "ground_state": {"method": "r²SCAN", "program": "our DFT code", "energy_above_hull_meV_per_atom": 33, "magnetic_order": "none"}, "run_times": {"this_property": ["Our DFT code, r²SCAN single point with Bader charges (12 atoms, 243 k-points): 49 s on 4 vCPUs (Intel Xeon)."]}}